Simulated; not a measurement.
{"formula": "Cr2Cu3Sb4", "space_group": "P6_3/mmc", "property": "electric field gradients and quadrupole couplings", "method": {"name": "r²SCAN", "program": "dft", "known_error": "In our tests on 74 crystals, none a known magnet or with a U, 83 quadrupole couplings lay typically 10% from the measured ones, but small ones can be far off, and in four salts with nearly degenerate d orbitals Fe's Mössbauer splittings were mostly 1.6 to 3 times too large."}, "notes": ["The gradients are for atoms at rest. Vzz is the tensor's principal value of largest size. A coupling is the size of eQVzz/h, for the isotope's tabulated quadrupole moment Q (Stone, IAEA, INDC(NDS)-0833, 2021). A site's number counts its element's sites in the structure's order.", "Spin–orbit coupling is left out, which can move the gradients at and beside Sb. In our tests it moved some heavy elements' by next to nothing, and Bi's in Bi₂Se₃ by over half.", "The remaining notes are on the crystal's structure and ground state.", "r²SCAN puts the magnetic metals Cr, Fe and Co too low in energy beside many of their compounds, so one that has been made can seem unstable, most of all where that element is among its competing phases.", "r²SCAN can give a metal moments that are too large, or that the real one lacks, and can choose the wrong order."], "caution": "The crystal's structure or ground state is in some doubt; see the notes after the results.", "structure": {"cell": {"a": 8.508, "c": 5.309}, "sites": [["Cr", "2a", 0, 0, 0], ["Cr", "2c", "1/3", "2/3", 0.25], ["Cu", "6g", 0.5, 0, 0], ["Sb", "2d", "1/3", "2/3", 0.75], ["Sb", "6h", 0.1561, 0.3122, 0.25]], "relaxed_in": "r²SCAN", "starting_structure": "a guess, made by putting other elements into another crystal's structure, and relaxing or resizing it with learned potentials"}, "values": {"sites": {"Cr1": {"Vzz_1e21_V_per_m2": -3.4, "asymmetry": 0.0, "isotope": "53Cr", "quadrupole_coupling_size_MHz": 12.3, "highest_NQR_line_MHz": 6.17}, "Cr2": {"Vzz_1e21_V_per_m2": 0.57, "asymmetry": 0.0, "isotope": "53Cr", "quadrupole_coupling_size_MHz": 2.07, "highest_NQR_line_MHz": 1.04}, "Cu": {"Vzz_1e21_V_per_m2": 2.48, "asymmetry": 0.73, "Vzz_axis": "at right angles to c", "isotope": "63Cu", "quadrupole_coupling_size_MHz": 13.2, "highest_NQR_line_MHz": 7.17}, "Sb1": {"Vzz_1e21_V_per_m2": -17.5, "asymmetry": 0.0, "isotope": "121Sb", "quadrupole_coupling_size_MHz": 230, "highest_NQR_line_MHz": 68.9}, "Sb2": {"Vzz_1e21_V_per_m2": -27.3, "asymmetry": 0.63, "isotope": "121Sb", "quadrupole_coupling_size_MHz": 359, "highest_NQR_line_MHz": 101}}}, "ground_state": {"method": "r²SCAN", "program": "dft", "energy_above_hull_meV_per_atom": 109, "magnetic_order": "antiferromagnetic"}, "notes_on_the_results": {"notes": ["By Löwdin's projections, Cu's d orbitals hold 9.76 electrons, and dxy + dx²−y² − (dxz + dyz)/2 − dz² is −0.01, with z along the axis of Vzz. These counts move charge from anions to cations, so they compare only between sites with like neighbours, and to about 0.03 electron. A positive imbalance makes Vzz more positive, but uneven p orbitals, which aren't counted, often outweigh it.", "At Cr1, Cr2, Sb1 and Sb2, a coarser mesh of k-points may change the gradient by up to a quarter, or by 0.04 × 10²¹ V/m² where it is small.", "The gradients are those of the magnetic state, whose order, uneven filling of the orbitals or slight distortion can give a site a gradient or an asymmetry that the structure's symmetry forbids. Where it makes a site's atoms differ, the largest is given. Vzz runs from +0.47 to +0.57 at Cr2, from −17.5 to −16.5 at Sb1 and from −27.3 to −24.3 at Sb2. An NQR line leaves out the hyperfine field of that order, which would split it.", "The remaining notes are on the crystal's structure and ground state.", "A non-collinear magnetic order, of which none was calculated, is likely to be lower.", "In its magnetic order, a distortion shifts atoms by up to 0.07 Å, which is averaged out in the structure that is given."]}, "run_times": {"this_property": ["r²SCAN single point with electric field gradients, 2 runs (36 atoms, spin-polarised): 4.4 min (144 k-points) and 4.7 min (100 k-points) on 16 vCPUs (Intel Xeon).", "r²SCAN single point (36 atoms, 144 k-points, spin-polarised): 3.5 min on 16 vCPUs (AMD EPYC).", "Together these used 3.4 vCPU-hours."]}}